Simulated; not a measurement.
{"fragment": "HCN", "formula": "CHN", "face": "C54-TiSi₂(111)", "about": "Part of a network of reactions for the thermal atomic layer deposition of TiSi2 on itself. The slab was cut from the crystal at rev-vdW-DF2's lattice (a = 4.805, b = 8.267, c = 8.541 Å), and is 6.9 Å thick, with its lowest 42% of atoms held and Si outermost. In rev-vdW-DF2 it had the lowest surface energy of 26 endings of 9 low-index faces that aren't polar, each in its smallest cell, at chemical potentials midway between those of the film's equilibria with its two neighbouring solids. In rev-vdW-DF2's tests of this slab with Cl, CO and an adatom, a finer k-mesh than the energies' moved an energy of adsorption by up to 0.01 eV (1.1%), a wider cell (where the site was the same) by 0.006 eV (0.5%), and more held layers by 0.04 eV (3.5%), where the percentages are of those energies' mean size. The film is taken to be this form of the crystal, though it may grow in another, or be amorphous.", "method": "Plane-wave PAW DFT. rev-vdW-DF2 made the structures and vibrations, from starts that learned potentials proposed, and r²SCAN+rVV10, optB88-vdW and RPBE are single points on those structures. optB88-vdW is close kin to rev-vdW-DF2, so their agreement shows little, and RPBE has no dispersion, so it binds large fragments too weakly. A star marks what is adsorbed. Each fragment is alone in its cell on a clean face, where a film that grows is crowded and rough. Energies are electronic, with no zero-point energy unless they say so. The slab is Ti24Si48, with its lowest 30 atoms held, in a cell of 1.36 nm² by 22.5 Å, with a dipole correction. Its k-mesh is 2×2 shifted for structures and 3×3 for energies, which are extrapolated from a Gaussian smearing of 0.2 eV. Each energy had a search for lower electronic states. rev-vdW-DF2's also tested for a magnet, and the other methods have spin only where it found one. Free molecules and solids were relaxed in rev-vdW-DF2 too, in cells and meshes of their own, and each method has one cutoff for them and the slab. Atoms count as bonded within 1.22 times the sum of their covalent radii plus 0.1 Å, and hollows of different stacking aren't told apart. Wavenumbers are with the slab held still, so by the reduced mass the stretch of a bond to one of its atoms is too low, by up to about half where that atom is much the lighter.", "search": "The learned potential PET-MAD relaxed 40 starts, which were made by docking it at random sites. It then tried 16 changes to the lowest. Another learned potential relaxed 96 more starts. DFT relaxed 4 of the proposed structures.", "known_errors": ["Against 9 binding energies of H, O and small molecules on Ru, Rh and Ir, derived from measurements, the mean absolute error was 0.33 eV (29% of the mean size) in rev-vdW-DF2, 0.49 (43%) in r²SCAN+rVV10, 0.33 (29%) in optB88-vdW and 0.29 (25%) in RPBE. In rev-vdW-DF2, all of them were too strong. RPBE's error is mostly that of NH₃ and two alkanes, which it binds too weakly or not at all. In rev-vdW-DF2, 7 differences between them of over 0.2 eV (0.61 on average) were 25% off, and 100% had the right sign. So rev-vdW-DF2 missed our pass mark (0.2 eV and 25%, with differences under 50% off and 85% right in sign). Trends between faces are barely tested. No measured case had a halogen, a precursor or a large ligand, or was on Mo or a compound.", "A random 75 early fragments were searched again, about three times as hard and from another seed. In rev-vdW-DF2 that found a state over 0.1 eV lower (3% of a mean formation energy) in 6 of them, by at most 0.8 eV. The larger ones among them had had about 50 to 65 starts on PET-MAD, where later ones have 112."], "adsorption_energy_eV": {"reaction": "HCN(g) → HCN*", "rev-vdW-DF2": -1.69, "r²SCAN+rVV10": -1.68, "optB88-vdW": -1.68, "RPBE": -0.76, "range": "0.93 eV, 64% of their mean size (0.01 eV without RPBE)", "signs": "agree"}, "formation_energy_eV": {"reaction": "CH4(g) + NH3(g) → HCN* + 3 H2(g)", "rev-vdW-DF2": 1.52, "r²SCAN+rVV10": 1.91, "optB88-vdW": 1.42, "RPBE": 2.44, "range": "1.02 eV, 56% of their mean size (0.49 eV without RPBE)", "signs": "agree"}, "desorption": {"about": "Whole, by detailed balance with an ideal gas, assuming that every collision sticks with no barrier, on 15 sites a nm². It may react sooner. The adsorbate's atoms vibrate harmonically on a rigid slab, with imaginary modes and those under 50 cm⁻¹ raised to that, which understates the entropy of what is loosely bound.", "°C": [200, 300, 400], "rev-vdW-DF2_zero_point_change_on_adsorbing_eV": 0.08, "free_energy_of_adsorption_at_10_Pa_eV": {"rev-vdW-DF2": [-0.39, -0.13, 0.13], "r²SCAN+rVV10": [-0.39, -0.12, 0.14], "optB88-vdW": [-0.39, -0.12, 0.14], "RPBE": [0.54, 0.8, 1.06]}, "log10_rate_constant_per_s": {"rev-vdW-DF2": [0.0, 3.0, 5.1], "r²SCAN+rVV10": [0.1, 3.1, 5.2], "optB88-vdW": [0.1, 3.1, 5.2], "RPBE": [9.9, 11.2, 12.1], "range": [9.9, 8.2, 7.0], "range_without_RPBE": [0.1, 0.1, 0.1]}}, "in_rev-vdW-DF2": {"bonded": "C to 1 Si and 1 Ti; N to 1 Si and 2 Ti", "bonds_to_the_slab_Å": {"C1–Si(s)": [1.84], "C1–Ti(s)": [2.2], "N3–Si(s)": [1.77], "N3–Ti(s)": [2.09, 2.17]}, "own_bonds_Å": {"C1–H2": 1.1, "C1–N3": 1.38}, "bader_charge_e": -2.15, "bader_charges_e": {"C1": -0.55, "H2": 0.05, "N3": -1.65}, "work_function_eV": {"clean": 4.68, "with_it": 4.57}, "d_band_centre_of_the_bonded_atoms_when_clean_eV": 1.08, "largest_move_of_a_slab_atom_Å": 0.6, "wavenumbers_cm-1": "297 351 444 562 577 642 1151 1190 3005", "poses_and_their_eV_above_it_on_the_structures_mesh": [["C to 1 Si and 1 Ti; N to 1 Si and 2 Ti", 0.0], ["C to 1 Si and 1 Ti; N to 1 Si and 2 Ti", 0.2], ["C to 1 Si and 1 Ti; N to 1 Si and 1 Ti", 0.27]], "structure_Å": "C1 0.00 0.00 0.78; H2 0.51 0.21 1.73; N3 -0.56 1.03 0.05; Ti(s) 1.21 0.38 -1.02; Si(s) -0.37 -1.69 0.13; Ti(s) -1.69 1.07 -1.70; Si(s) -0.06 2.73 -0.07"}, "run_times": ["a search for a fragment's poses with the learned potential PET-MAD (75 atoms): 134 s on 16 vCPUs (AMD EPYC).", "relaxations with a learned potential, and not DFT (75 atoms): 12 s on one shared H100.", "rev-vdW-DF2 relaxation of a slab, 5 runs (72 to 75 atoms): 25 to 106 s each on 16 vCPUs (AMD EPYC).", "rev-vdW-DF2 single point on a slab, with a search for lower electronic states, 3 runs (72 to 75 atoms): 15 to 253 s each on 16 vCPUs (AMD EPYC).", "r²SCAN+rVV10 single point on a slab, with a search for lower electronic states, 2 runs (72 to 75 atoms): 68 to 143 s each on 16 vCPUs (AMD EPYC).", "optB88-vdW single point on a slab, with a search for lower electronic states, 2 runs (72 to 75 atoms): 23 to 53 s each on 16 vCPUs (AMD EPYC).", "RPBE single point on a slab, with a search for lower electronic states, 2 runs (72 to 75 atoms): 31 to 52 s each on 16 vCPUs (AMD EPYC).", "rev-vdW-DF2 force constants of an adsorbate by finite differences in the DFT code (75 atoms): 260 s on 16 vCPUs (AMD EPYC)."]}